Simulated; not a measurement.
{"formula": "Sm9Ga4", "space_group": "I4/m", "property": "electric field gradients and quadrupole couplings", "method": {"name": "r²SCAN", "program": "our DFT code", "known_error": "In our tests on 74 crystals, 83 quadrupole couplings of various elements lay typically 10% from the measured ones, and within 25% four times in five, though small ones can be far off."}, "notes": ["The gradients are for atoms at rest. Vzz is the tensor's principal value of largest size. A coupling is the size of eQVzz/h, for the isotope's tabulated quadrupole moment Q (Stone, IAEA, INDC(NDS)-0833, 2021). A site's number counts its element's sites in the structure's order.", "In our tests on five metals of lanthanides with 4f in the core, each relaxed in both codes, our DFT code's and VASP's gradients at atoms other than the lanthanide and Pt differed by up to a quarter, and small ones and their asymmetries by more.", "Any hyperfine field from the 4f moments of Sm is left out.", "The remaining notes are on the crystal's structure and ground state.", "Sm is calculated as trivalent, with its 4f electrons held in the core, so their moment and levels are left out. Its PAW file is pslibrary's, regenerated with an added f projector that was set by agreement with VASP."], "structure": {"cell": {"a": 11.911, "c": 5.097}, "sites": [["Sm", "2a", 0, 0, 0], ["Sm", "8h", 0.093, 0.373, 0], ["Sm", "8h", 0.3158, 0.6127, 0], ["Ga", "8h", 0.1134, 0.7689, 0]], "relaxed_in": "r²SCAN", "starting_structure": "a measured one from the Crystallography Open Database"}, "values": {"sites": {"Sm1": {"Vzz_1e21_V_per_m2": null}, "Sm2": {"Vzz_1e21_V_per_m2": null}, "Sm3": {"Vzz_1e21_V_per_m2": null}, "Ga": {"Vzz_1e21_V_per_m2": 2.33, "asymmetry": 0.11, "Vzz_axis": "at right angles to c", "isotope": "69Ga", "quadrupole_coupling_size_MHz": 9.63, "highest_NQR_line_MHz": 4.82}}}, "ground_state": {"method": "r²SCAN", "program": "our DFT code", "energy_above_hull_meV_per_atom": 2, "magnetic_order_without_4f_moments": "none"}, "notes_on_the_results": {"notes": ["In 10²¹ V/m², Vzz comes out as +10.6 (asymmetry 0.00) at Sm1, −7.07 (asymmetry 0.36) at Sm2 and +4.45 (asymmetry 0.58) at Sm3. That isn't given as a value, since the 4f electrons are frozen as a round shell, which leaves out their own gradient.", "Among the atoms of Ga, Vzz lies along 2 different directions.", "By Löwdin's projections, Ga's p orbital along the axis of Vzz holds 0.80 electrons, and the two across it 0.86 each on average. These counts move charge from anions to cations, so they compare only between sites with like neighbours, and to about 0.03 electron. In our tests an imbalance of under 0.2 electron followed the gradient poorly."]}, "run_times": {"this_property": ["Our DFT code, r²SCAN single point with electric field gradients, 2 runs (13 atoms): 11 s (320 k-points) and 19 s (648 k-points) on 16 vCPUs (AMD EPYC).", "Our DFT code, r²SCAN single point (13 atoms, 320 k-points): 13 s on 16 vCPUs (AMD EPYC).", "Together these used 11 vCPU-minutes."]}}